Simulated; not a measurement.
{"formula": "MnCo3", "space_group": "I4/mmm", "property": "relaxed structure and formation energy", "method": {"name": "r²SCAN", "program": "dft", "known_error": "On magnetic metals in our tests, it missed measured formation enthalpies by 0.08 eV per atom and volumes by 2% on average. Its competing phases and elements may have used any of our builds. Put on one zero, their energies agreed within 0.13 meV per atom in nine of ten, but about one magnetic run in fifty ended in another state."}, "notes": ["A learned potential took the relaxation's first steps, and DFT finished it. No distortion of lower symmetry was looked for, except any that an order of spins or orbitals brings, so the crystal may be unstable against one.", "The hull is built from a list of measured and predicted phases of these elements, in the same method. Most of those were relaxed by a learned potential and then loosely by DFT, which in a few left the potential's cell as it was.", "In our tests the cohesive energies of 22 transition metals missed by 0.4 eV per atom on average, and a compound carries its elements' errors in proportion.", "The states at the Fermi level are averaged over about 0.1 eV.", "A label such as Co1 counts that element's sites, in the structure's order.", "The formation energy is relative to antiferromagnetic δ-Mn (lower in r²SCAN than its usual form) and ferromagnetic fcc Co (lower in r²SCAN than its usual form).", "r²SCAN puts the magnetic metals Cr, Fe and Co too low in energy beside many of their compounds, so one that has been made can seem unstable, most of all where that element is among its competing phases. In our tests, the formation energies of CoSb, Co₂P, Zr₂Co, HfCo₂, FeGe, FeSi and Cr₃Si lay about 0.1 to 0.2 eV per atom above measured ones, but those of Pt's alloys with Cr or Fe (CrPt₃, FePt, FePt₃ and Fe₃Pt) lay about as far below.", "r²SCAN can give a metal moments that are too large, or that the real one lacks, and can choose the wrong order."], "caution": "Some of these results are doubtful; see the notes after them.", "values": {"formation_energy_eV_per_atom": -0.106, "energy_above_hull_meV_per_atom": 7, "cohesive_energy_eV_per_atom": 4.46, "band_gap_eV": 0.0, "states_at_fermi_level_per_eV_per_atom": 0.75, "unenhanced_sommerfeld_coefficient_mJ_per_K2_per_mol_of_atoms": 1.76, "density_g_per_cm3": 8.36, "volume_Å3_per_atom": 11.51, "magnetic_order": "ferromagnetic", "kind_of_order_is_decided_in_this_method": true, "net_moment_μB_per_formula_unit": 9.06, "dimensions_of_bonding": 3, "is_polar": false, "nearest_neighbours_Å": {"Co–Co": 2.46, "Mn–Co": 2.46}, "neighbours": {"Mn": "13 Co (8 at 2.46 to 2.47 and 5 at 2.84 to 2.86 Å) and 1 Mn at 2.87 Å", "Co1": "10 Co (4 at 2.46, 4 at 2.84 and 2 at 2.85 Å) and 4 Mn at 2.47 Å", "Co2": "4 Mn at 2.46 Å and 10 Co (4 at 2.47, 4 at 2.84 and 2 at 2.85 Å)", "Co3": "9 Co (4 at 2.46, 4 at 2.47 and 1 at 2.82 Å) and 5 Mn (4 at 2.84 and 1 at 2.86 Å)"}, "lowest_mixture_of_other_formulas": [{"formula": "MnCo2", "space_group": "Cmmm", "share_of_atoms": 0.75, "formation_energy_eV_per_atom": -0.151, "structure_is_from": "our own calculations"}, {"formula": "Co", "share_of_atoms": 0.25}], "energy_above_that_mixture_meV_per_atom": 7}, "measured": ["Measured on Co0.75Mn0.25 (alloy, Fm-3m): saturation moment per atom 0.5 μB (magnetisation)."], "structure": {"cell": {"a": 4.019, "c": 11.407}, "sites": [["Mn", "4e", 0, 0, 0.1256], ["Co", "4c", 0, 0.5, 0], ["Co", "4d", 0, 0.5, 0.25], ["Co", "4e", 0, 0, 0.3763]], "relaxed_in": "r²SCAN", "before_relaxation": {"source": "a calculated one from the Alexandria database", "space_group": "I4/mmm", "cell": {"a": 3.518, "c": 14.049}, "sites": [["Mn", "4e", 0, 0, 0.1253], ["Co", "4c", 0, 0.5, 0], ["Co", "4d", 0, 0.5, 0.25], ["Co", "4e", 0, 0, 0.3753]]}}, "notes_on_the_results": {"notes": ["The crystal's relaxation moved far from the starting structure.", "Another structure of this formula, one from the Materials Project in space group Pm-3m, lies 134 meV per atom above the crystal."]}, "run_times": {"relaxation_and_ground_state": ["The learned potential PET-OMat, first guess at the structure, which DFT may not use (8 atoms): 8 s on 4 vCPUs (AMD EPYC).", "r²SCAN single point, 17 runs (8 atoms, spin-polarised): from 9 s (147 k-points) to 44 s (512 k-points, light settings) on 4 vCPUs (AMD EPYC), summing to 5.5 min.", "r²SCAN single point, 14 runs (16 atoms, spin-polarised): from 11 s (256 k-points, light settings) to 34 s (504 k-points) on 16 vCPUs (AMD EPYC), summing to 5.0 min.", "r²SCAN relaxation, 6 runs (spin-polarised): from 11 s (8 atoms, 400 k-points, 5 steps) to 50 s (16 atoms, 200 k-points, 8 steps) on 16 vCPUs (AMD EPYC), summing to 3.2 min.", "r²SCAN single point with band energies (8 atoms, 864 k-points, bands at 187 k-points, spin-polarised): 15 s on 16 vCPUs (AMD EPYC).", "Together these used 2.6 vCPU-hours."]}}